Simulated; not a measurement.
{"material": "amorphous Si₅₀K₃₀P₁₅Na₅ oxide", "nominal_atomic_percent": {"K": 11.76, "Na": 1.96, "O": 60.78, "P": 5.88, "Si": 19.61}, "how_its_cells_were_made": "The learned potential PET-MAD-S 1.6 cooled 6 melts of about 102 atoms (starting temperature 3800 to 4200 K) at 83 to 93 K/ps, with its pressure corrected to DFT's, to 45% of their starting temperature, and then to 300 K in a few ps. VASP, in r²SCAN+rVV10 without spin, then relaxed each glass's atoms and volume at 0 K. Springs kept the hot anions from pairing. So fast a quench leaves more disorder than a real glass has, and the composition may really crystallise or unmix.", "cell": "Number 2 of 6. One cell's values scatter about the glass's.", "atoms_in_the_cell": {"K": 12, "Na": 2, "O": 62, "P": 6, "Si": 20}, "structure": {"method": "A learned potential's quench, last relaxed in r²SCAN+rVV10 by our DFT code.", "cubic_cell_side_angstrom": 11.742, "positions_angstrom": {"K": [[11.49, 11.58, 3.44], [2.9, 8.34, 5.08], [7.27, 1.63, 5.74], [0.64, 8.39, 0.84], [9.26, 7.29, 1.63], [8.55, 3.57, 10.86], [1.94, 1.77, 8.13], [5.86, 6.23, 1.63], [1.7, 4.39, 3.07], [9.56, 3.42, 2.43], [3.43, 2.36, 0.24], [0.19, 7.03, 8.45]], "Na": [[1.89, 10.97, 11.52], [2.47, 4.86, 9.85]], "O": [[11.32, 3.3, 11.69], [11.68, 11.06, 0.87], [2.27, 5.39, 7.62], [2.94, 11.02, 3.77], [4.71, 5.35, 6.94], [9.79, 10.78, 8.82], [1.71, 0.05, 5.88], [5.78, 2.96, 7.63], [6.99, 10.95, 2.71], [1.81, 4.44, 0.4], [3.22, 3.46, 6.3], [6.27, 1.7, 3.12], [11.68, 2.44, 4.15], [9.44, 5.89, 3.98], [4.22, 0.99, 5.66], [2.73, 1.98, 4.14], [2.98, 5.7, 5.16], [4.72, 0.75, 8.42], [9.39, 1.38, 7.68], [7.87, 0.29, 10.12], [10.96, 11.37, 6.45], [3.17, 10.58, 9.35], [0.22, 5.45, 10.49], [0.81, 11.19, 8.26], [4.61, 0.02, 1.9], [1.15, 9.04, 9.97], [9.52, 8.9, 5.52], [7.32, 4.93, 6.8], [9.4, 3.92, 8.13], [10.85, 8.88, 3.11], [11.39, 4.71, 5.12], [7.55, 8.64, 7.28], [7.82, 9.43, 9.83], [7.12, 8.23, 2.52], [9.77, 5.98, 6.54], [6.1, 2.13, 10.17], [7.46, 6.0, 11.3], [11.43, 2.8, 6.68], [11.38, 7.14, 5.13], [9.5, 10.51, 11.53], [6.74, 0.99, 0.68], [5.59, 9.96, 8.42], [5.2, 3.32, 4.58], [0.38, 9.59, 5.34], [9.6, 0.57, 1.65], [4.89, 9.49, 3.26], [8.47, 6.22, 8.82], [11.36, 5.41, 1.26], [7.03, 4.09, 2.97], [1.4, 1.4, 10.82], [6.21, 4.99, 9.17], [2.85, 9.75, 1.45], [9.43, 3.08, 5.21], [6.97, 9.55, 4.88], [8.37, 11.02, 6.57], [5.33, 11.36, 10.66], [1.82, 9.36, 7.27], [3.76, 3.1, 9.39], [4.69, 3.5, 2.13], [11.3, 2.48, 9.21], [10.46, 0.97, 11.08], [6.23, 7.53, 9.3]], "P": [[0.35, 4.76, 0.09], [10.35, 11.66, 0.54], [10.92, 3.14, 5.21], [5.82, 3.24, 3.07], [3.2, 5.07, 6.5], [10.39, 5.95, 5.09]], "Si": [[2.85, 0.45, 4.84], [6.8, 8.9, 8.68], [5.96, 4.58, 7.63], [6.56, 9.45, 3.28], [3.8, 10.42, 2.47], [0.75, 10.63, 6.63], [8.71, 5.26, 7.54], [3.91, 2.54, 5.16], [1.72, 9.94, 8.83], [8.79, 10.69, 10.08], [11.71, 2.0, 10.74], [4.68, 11.06, 9.18], [8.1, 9.49, 6.0], [9.69, 11.54, 7.39], [6.51, 0.72, 10.86], [10.92, 8.72, 4.66], [10.37, 2.64, 7.93], [7.11, 6.23, 9.79], [6.17, 0.42, 2.09], [5.01, 2.29, 8.94]]}}, "density": {"method": "The volume that VASP's r²SCAN+rVV10 gave after the learned potential's quench.", "known_error": "It was 4% from the measured density (root mean square) in 45 oxide glasses and dense films.", "g_per_cm3": 2.31}, "thermal_conductivity": {"method": "Calculated by the harmonic theory of Allen and Feldman, in r²SCAN+rVV10 without spin, by our plane-wave PAW DFT code. That relaxed the cell's atoms again at its volume, to 0.003 eV/Å, and found its force constants by perturbation theory, at 500 eV and Γ. They were interpolated to 4×4×4 wavevectors, with the long-ranged forces of the Born charges. A mode's diffusivity sums its couplings to the others by the heat flux, and we gave that sum's delta function a Gaussian's standard deviation of 1.3 meV, which is four spacings of the lower half of the modes. The modes have Bose–Einstein statistics, and the structure is frozen at every temperature. Anharmonicity, the long free paths of sound waves, any electrons' heat and a film's interfaces are left out.", "known_error": "It usually reads low, and it failed its check on films. For about 55 bulk oxide glasses at room temperature, it gave a median 0.8 of the measured value, and 0.65 to 1.1 for eight in ten. About a quarter of those were measured as diffusivities, which we multiplied by our own heat capacities. For 19 oxide and nitride films the median was 0.8 too, but that range was 0.5 to 1.6, and it predicted the changes between one laboratory's films no better than assuming none. In–Zn and In–Ga–Zn oxides read 0.45 to 0.75, and no oxide of Hf or Zr could be checked. Other temperatures are nearly unchecked, and the cold values can be much lower still, as Si₃N₄'s was at 100 K.", "at_300_k_w_per_m_k": 0.531, "along_x_y_and_z_at_300_k_w_per_m_k": [0.559, 0.528, 0.505], "by_temperature_w_per_m_k": {"100 K": 0.313, "150 K": 0.398, "200 K": 0.456, "250 K": 0.499, "300 K": 0.531, "400 K": 0.577, "500 K": 0.608, "600 K": 0.628}}, "dielectric_response": {"method": "Perturbation theory in r²SCAN+rVV10 by our DFT code, on a shifted 2×2×2 mesh, with the ions' part from the harmonic modes at Γ. One soft mode can dominate that part in a cell.", "known_error": "These weren't themselves checked against measurements. In 356 oxide cells both constants were a median 2% above those of a method in VASP, whose static constant erred by about 25% against measured oxides. That one was 1.6 to 1.8 times too high for five of nine films with much La or Zr, and only 0.4 to 0.6 of the four highest measured constants, those of Nb₂O₅, SrTa₂O₆, LaLuO₃ and a bismuth borate.", "electronic_dielectric_constant": 2.17, "static_dielectric_constant": 5.11, "mean_born_charges_e": {"K": 1.18, "Na": 1.05, "O": -1.55, "P": 3.15, "Si": 3.04}}, "run_times": ["r²SCAN+rVV10 relaxation, perturbation theory with a field and Allen–Feldman sums in our DFT code (102 atoms): 521 s on 16 vCPUs (AMD EPYC)."]}